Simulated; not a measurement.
{"title": "Cr dissolved in Pd₂Si", "series": ["Cr in silicides, between the sites", "Cr in silicides, on a metal's site", "Cr in silicides, on a non-metal's site", "Guests in Pd₂Si, between the sites", "Guests in Pd₂Si, on the Pd site", "Guests in Pd₂Si, on the Si site"], "method": "Plane-wave PAW DFT in our DFT code, in a neutral periodic cell of the ideal crystal, of fixed size, at 0 K, with no zero-point energy or spin–orbit coupling. The learned potential PET-OMat-S 1.0 proposed starting structures, and gives none of the values. r²SCAN relaxed them with quicker settings: a 2×2×2 k-mesh, a smearing of 0.2 eV, coarser grids, larger cores for a host's late metals, and plane waves that fade out around 390 eV. r²SCAN's energies are single points at those structures, on a 6×6×5 mesh (interpolated from a coarser one) with that cutoff at 510 eV and a search for lower electronic and magnetic states, and are extrapolated from a smearing of 0.1 eV to none. PBEsol, RPBE and optB86b-vdW gave single points on the coarse mesh, with spin only where r²SCAN has moments and with those structures stretched to each one's own lattice, and take r²SCAN's correction for the mesh.", "definitions": "A solution energy is that of putting one guest atom in the crystal, and is positive where that costs energy. The guest comes from body-centred cubic Cr, begun antiferromagnetic, whose atoms' moments, in μB, are 2.5 in r²SCAN, 0.0 in PBEsol, 1.4 in RPBE and 0.8 in optB86b-vdW. A removed host atom goes to a reservoir at either of two limits. Each is where the host meets that pure element (face-centred cubic Pd; diamond-cubic Si) or, if that comes first, where the other element's vacancies cost nothing. Each method has its own limits, which are named as in r²SCAN. These are outer bounds, which ignore antisites, the host's other compounds and any that the guest would form. A relaxation volume is by how much the defect would swell the crystal at a fixed shape (which the bulk modulus also assumes), from the cell's pressure. The strain energy is roughly what that swelling would take off the solution energy, and hasn't been taken off. A route's highest saddle includes the making of any vacancy, and so is its activation energy in equilibrium, along its easiest direction. Routes and sites that aren't listed aren't compared, and may be lower.", "known_errors": "These solution energies haven't been checked against measurements. In compounds, activation energies were on average 51% off the measured ones, and 9 of 10 were too high. That misses our mark for the values. In tests, a final mesh 1.6 times as dense moved 9 solution energies by 0.03 eV on average (0.9% of their size, and 0.06 eV at most). Cells of twice the size moved 15 solution energies by 0.05 eV on average (1.4% of their size, and 0.19 eV at most). VASP in our DFT code's place moved 9 solution energies by 0.01 eV on average (0.3% of their size, and 0.03 eV at most).", "host": {"name": "Pd₂Si", "structure": "Fe₂P type", "space_group": "P-62m (189)", "r²SCAN lattice constants, Å": [6.468, 6.468, 3.505], "r²SCAN bulk modulus, GPa": 194, "supercell": "108 sites, at least 11.2 Å from their images", "formation energy, eV per atom": {"r²SCAN": -0.69, "PBEsol": -0.76, "RPBE": -0.66, "optB86b-vdW": -0.67}, "r²SCAN mean Bader charges, e": {"Pd": -0.38, "Si": 0.77}, "r²SCAN chemical potentials, in eV from the pure elements'": {"Pd-rich": {"Pd": 0.0, "Si": -2.08}, "Si-rich": {"Pd": -1.04, "Si": 0.0}}}, "sites": {"on the Pd site": {"solution energy, eV": {"against pure Pd": {"r²SCAN": 0.89, "PBEsol": 1.55, "RPBE": 1.1, "optB86b-vdW": 1.4}, "Pd-rich": {"r²SCAN": 0.89, "PBEsol": 1.55, "RPBE": 1.1, "optB86b-vdW": 1.4}, "Si-rich": {"r²SCAN": -0.15, "PBEsol": 0.41, "RPBE": 0.11, "optB86b-vdW": 0.39}}, "agreement": "r²SCAN, PBEsol, RPBE and optB86b-vdW put its value against pure Pd from 0.89 to 1.55 eV, a spread of 74% of r²SCAN's value.", "in r²SCAN": {"guest's nearest atoms' distances, Å": {"Si": [2.68, 2.75, 2.75, 2.75, 2.75], "Pd": [2.78, 2.78, 2.86, 2.86, 2.86, 2.86, 3.27, 3.28, 3.38, 3.39]}, "guest's Bader charge, e": 0.93, "guest's Bader volume, Å³": 11.4, "guest's moment, μB": 3.71, "relaxation volume, Å³": 1.7, "those distances in the perfect crystal, Å": {"Si": [2.55, 2.65, 2.65, 2.65, 2.65], "Pd": [2.82, 2.82, 2.85, 2.85, 2.85, 2.85]}, "guest's distance from the site, Å": 0.07, "largest move of a host atom, Å": 0.13, "strain energy of the fixed cell, eV": 0.0, "atoms around the guest (x y z from it, Å)": "Si -2.68 0.00 0.00; Si 0.63 -1.91 -1.87; Si 0.63 -1.91 1.87; Si 0.63 1.91 1.87; Si 0.64 1.91 -1.87; Pd 2.12 0.00 -1.80; Pd 2.12 0.00 1.80; Pd -1.75 1.46 1.72; Pd -1.75 1.46 -1.72; Pd -1.75 -1.46 -1.72; Pd -1.75 -1.46 1.72; Pd 2.46 2.15 0.00; Pd 2.47 -2.16 0.00; Pd -0.56 -3.34 0.00; Pd -0.58 3.34 0.00", "each Wyckoff site's energy over the lowest, with the quicker settings, eV": [["3f", 0.65], ["3g", 0.0]]}}, "on the Si site": {"solution energy, eV": {"against pure Si": {"r²SCAN": 2.05, "PBEsol": 2.98, "RPBE": 2.13, "optB86b-vdW": 2.54}, "Pd-rich": {"r²SCAN": -0.03, "PBEsol": 0.68, "RPBE": 0.14, "optB86b-vdW": 0.51}, "Si-rich": {"r²SCAN": 2.05, "PBEsol": 2.98, "RPBE": 2.13, "optB86b-vdW": 2.54}}, "agreement": "r²SCAN, PBEsol, RPBE and optB86b-vdW put its value against pure Si from 2.05 to 2.98 eV, a spread of 45% of r²SCAN's value.", "in r²SCAN": {"guest's nearest atoms' distances, Å": {"Pd": [2.54, 2.54, 2.54, 2.77, 2.78, 2.78, 2.82, 2.82, 2.82], "Si": [3.08, 3.26]}, "guest's Bader charge, e": 0.9, "guest's Bader volume, Å³": 11.4, "guest's moment, μB": 3.64, "relaxation volume, Å³": 5.7, "those distances in the perfect crystal, Å": {"Pd": [2.41, 2.41, 2.41, 2.65, 2.65, 2.65, 2.65, 2.65, 2.65]}, "guest's distance from the site, Å": 0.06, "largest move of a host atom, Å": 0.37, "strain energy of the fixed cell, eV": 0.01, "atoms around the guest (x y z from it, Å)": "Pd 1.62 -1.95 -0.05; Pd -2.50 -0.42 -0.05; Pd 0.88 2.38 -0.05; Pd -1.43 1.66 1.70; Pd -0.72 -2.07 1.70; Pd 2.16 0.42 1.70; Pd -1.40 1.64 -1.82; Pd -0.72 -2.04 -1.82; Pd 2.12 0.40 -1.82; Si 0.00 0.00 3.08; Si 0.00 0.00 -3.26", "each Wyckoff site's energy over the lowest, with the quicker settings, eV": [["2c", 0.0], ["1b", 1.27]]}}, "added, as an interstitial": {"solution energy, eV": {"r²SCAN": 1.08, "PBEsol": 1.81, "RPBE": 1.21, "optB86b-vdW": 1.6}, "agreement": "r²SCAN, PBEsol, RPBE and optB86b-vdW put it from 1.08 to 1.81 eV, a spread of 68% of r²SCAN's value.", "in r²SCAN": {"form": "The guest lies off the sites, 1.75 Å from the nearest. Empty or shared sites: Si (1.8 Å from the guest), Si (1.8 Å from the guest). An atom of Si (2.6 Å from the guest) lies off the sites, 2.39 Å from an atom of Pd. An atom of Si (2.6 Å from the guest) lies off the sites, 2.39 Å from an atom of Pd.", "guest's nearest atoms' distances, Å": {"Pd": [2.53, 2.53, 2.53, 2.89, 2.89, 2.89, 2.9, 2.9, 2.9], "Si": [2.58, 2.58]}, "guest's Bader charge, e": 0.83, "guest's Bader volume, Å³": 11.1, "guest's moment, μB": 3.6, "relaxation volume, Å³": 17.8, "atoms around the guest (x y z from it, Å)": "Pd -0.66 -2.44 0.00; Pd -1.77 1.81 0.00; Pd 2.45 0.64 0.00; Si 0.00 0.00 -2.58; Si 0.00 0.00 2.58; Pd 1.48 -1.75 1.76; Pd 1.48 -1.75 -1.76; Pd -2.26 -0.39 1.77; Pd -2.26 -0.39 -1.77; Pd 0.78 2.16 1.76; Pd 0.78 2.16 -1.76", "strain energy of the fixed cell, eV": 0.13}}}, "compared": {"Pd-rich": {"lowest of these sites": {"r²SCAN": "Si site", "PBEsol": "Si site", "RPBE": "Si site", "optB86b-vdW": "Si site"}, "each route's highest saddle over the guest on its lowest site, eV": {"by Pd vacancies": {"r²SCAN": 3.54, "PBEsol": 3.84, "RPBE": 3.33, "optB86b-vdW": 3.64}}}, "Si-rich": {"lowest of these sites": {"r²SCAN": "Pd site", "PBEsol": "Pd site", "RPBE": "Pd site", "optB86b-vdW": "Pd site"}, "each route's highest saddle over the guest on its lowest site, eV": {"by Pd vacancies": {"r²SCAN": 1.59, "PBEsol": 1.82, "RPBE": 1.37, "optB86b-vdW": 1.74}}}}, "run_times": ["r²SCAN relaxation of the perfect supercell, in our DFT code (108 atoms): 83 s on 16 vCPUs (AMD EPYC).", "r²SCAN single points at the full cutoff, on the fine mesh with a search for lower electronic states, and on the coarse mesh, in our DFT code, 6 runs (108 to 109 atoms): 27 to 34 s each on one H100.", "single points in PBEsol, RPBE, optB86b-vdW, in our DFT code, 4 runs (108 to 109 atoms): 16 to 65 s each on one H100.", "relaxations of a reference crystal or molecule in each functional, in our DFT code, 8 runs (1 to 9 atoms): 6 to 66 s each on 8 vCPUs (AMD EPYC, AMD EPYC 9755, Intel Xeon).", "a search for single sites' forms with the learned potential PET-OMat-S 1.0, which only proposes structures, 2 runs (108 atoms): 101 to 126 s each on 4 vCPUs (AMD EPYC).", "r²SCAN relaxations of one site, in our DFT code, 2 runs (108 atoms): 528 to 845 s each on 8 vCPUs (AMD EPYC 9755).", "a search for forms and paths with the learned potential PET-OMat-S 1.0, which only proposes structures, 2 runs (109 atoms): 969 to 1,192 s each on 8 vCPUs (Intel Xeon).", "a stretch of the search for the lowest path, which is many r²SCAN relaxations and elastic bands, in our DFT code (109 atoms): 889 s on one H100."]}